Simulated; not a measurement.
{"formula": "Ni15Al4Sb", "space_group": "P4/mmm", "property": "relaxed structure and formation energy", "method": {"name": "r²SCAN", "program": "dft", "known_error": "On magnetic metals in our tests, it missed measured formation enthalpies by 0.08 eV per atom and volumes by 2% on average. Its competing phases and elements may have used any of our builds. Put on one zero, their energies agreed within 0.13 meV per atom in nine of ten, but about one magnetic run in fifty ended in another state."}, "notes": ["A learned potential took the relaxation's first steps, and DFT finished it. No distortion of lower symmetry was looked for, except any that an order of spins or orbitals brings, so the crystal may be unstable against one.", "The values with spin–orbit coupling rest on a further run, with no atom moved and the spins started along c. All the others leave it out.", "The hull is built from a list of measured and predicted phases of these elements, in the same method. Most of those were relaxed by a learned potential and then loosely by DFT, which in a few left the potential's cell as it was.", "In our tests the cohesive energies of 22 transition metals missed by 0.4 eV per atom on average, and a compound carries its elements' errors in proportion.", "The states at the Fermi level are averaged over about 0.1 eV.", "A label such as Ni1 counts that element's sites, in the structure's order.", "The formation energy is relative to ferromagnetic fcc Ni, fcc Al and rhombohedral Sb.", "Our list of phases has no other structure of this formula, so none was compared.", "The relaxed crystal is itself among the listed phases, one from the Materials Project."], "caution": "Some of these results are doubtful; see the notes after them.", "values": {"formation_energy_eV_per_atom": -0.358, "energy_above_hull_meV_per_atom": 7, "cohesive_energy_eV_per_atom": 4.69, "band_gap_eV": 0.0, "states_at_fermi_level_per_eV_per_atom": 0.53, "unenhanced_sommerfeld_coefficient_mJ_per_K2_per_mol_of_atoms": 1.24, "density_g_per_cm3": 8.17, "volume_Å3_per_atom": 11.28, "magnetic_order": "antiferromagnetic", "kind_of_order_is_decided_in_this_method": false, "net_moment_μB_per_formula_unit": 0.0, "formation_energy_with_spin_orbit_eV_per_atom": -0.357, "band_gap_with_spin_orbit_eV": 0.0, "states_at_fermi_level_with_spin_orbit_per_eV_per_atom": 0.53, "dimensions_of_bonding": 3, "is_polar": false, "nearest_neighbours_Å": {"Ni–Al": 2.48, "Ni–Ni": 2.48, "Ni–Sb": 2.52}, "neighbours": {"Ni1": "4 Sb at 2.52 Å and 8 Ni at 2.61 Å [cuboctahedron]", "Ni2 and Ni6": "4 Al at 2.48 to 2.49 Å and 8 Ni at 2.49 to 2.52 Å [cuboctahedron]", "Ni3 and Ni4": "8 Ni at 2.48 to 2.50 Å and 4 Al at 2.52 Å [cuboctahedron]", "Ni5": "8 Ni (2 at 2.48, 4 at 2.52 and 2 at 2.61 Å), 2 Al at 2.50 Å and 2 Sb at 2.61 Å [cuboctahedron]", "Al1 and Al2": "12 Ni at 2.48 to 2.52 Å [cuboctahedron]", "Sb": "12 Ni (4 at 2.52 and 8 at 2.61 Å) [cuboctahedron]"}, "shortest_distances_of_other_pairs_Å": {"Al–Al": 3.46, "Sb–Sb": 3.57, "Al–Sb": 3.66}, "lowest_mixture_of_other_formulas": [{"formula": "Ni3Al", "space_group": "Pm-3m", "share_of_atoms": 0.8, "formation_energy_eV_per_atom": -0.424, "structure_is_from": "the Materials Project"}, {"formula": "NiSb", "space_group": "P6_3/mmc", "share_of_atoms": 0.1, "formation_energy_eV_per_atom": -0.255, "structure_is_from": "the Materials Project"}, {"formula": "Ni", "share_of_atoms": 0.1}], "energy_above_that_mixture_meV_per_atom": 7}, "structure": {"cell": {"a": 3.569, "c": 17.719}, "sites": [["Ni", "1a", 0, 0, 0], ["Ni", "2e", 0, 0.5, 0.5], ["Ni", "2g", 0, 0, 0.205], ["Ni", "2g", 0, 0, 0.4018], ["Ni", "4i", 0, 0.5, 0.1076], ["Ni", "4i", 0, 0.5, 0.304], ["Al", "2h", 0.5, 0.5, 0.2068], ["Al", "2h", 0.5, 0.5, 0.4021], ["Sb", "1c", 0.5, 0.5, 0]], "relaxed_in": "r²SCAN", "before_relaxation": {"source": "a calculated one from the Materials Project", "space_group": "P4/mmm", "cell": {"a": 3.6, "c": 17.863}, "sites": [["Ni", "1a", 0, 0, 0], ["Ni", "2e", 0, 0.5, 0.5], ["Ni", "2g", 0, 0, 0.204], ["Ni", "2g", 0, 0, 0.4007], ["Ni", "4i", 0, 0.5, 0.1062], ["Ni", "4i", 0, 0.5, 0.3026], ["Al", "2h", 0.5, 0.5, 0.2055], ["Al", "2h", 0.5, 0.5, 0.4008], ["Sb", "1c", 0.5, 0.5, 0]]}}, "notes_on_the_results": {"notes": ["The magnetic order is undecided, since the lowest states are too close to rank with confidence. DFT often gives a metal weak moments that the real one lacks, so this one's may not be real."]}, "run_times": {"relaxation_and_ground_state": ["The learned potential PET-OMat, first guess at the structure, which DFT may not use (20 atoms): 10 s on 4 vCPUs (AMD EPYC).", "r²SCAN single point, 2 runs (20 atoms, spin-polarised): 8 s (50 k-points) and 38 s (1,014 k-points) on 16 vCPUs (AMD EPYC).", "r²SCAN relaxation (20 atoms, 256 k-points, spin-polarised, 6 steps): 85 s on 16 vCPUs (Intel Xeon).", "r²SCAN single point, 38 runs (20 atoms, 144 k-points, light settings): from 23 s to 9.2 min (spin-polarised) on 4 vCPUs (Intel Xeon), summing to 85 min.", "r²SCAN single point, 31 runs (spin-polarised): from 8 s (20 atoms, 196 k-points, light settings) to 3.6 min (40 atoms, 98 k-points, light settings) on 16 vCPUs, summing to 21 min.", "r²SCAN single point, with its SCF unconverged (20 atoms, 144 k-points, spin-polarised, light settings): 14 min on 4 vCPUs (Intel Xeon).", "r²SCAN single point (20 atoms, 144 k-points, spin-polarised, light settings): 3.8 min on 16 vCPUs (AMD EPYC).", "r²SCAN single point with band energies (40 atoms, 484 k-points, bands at 90 k-points, spin-polarised): 2.5 min on 16 vCPUs (AMD EPYC).", "r²SCAN single point with density of states (40 atoms, 64 k-points, 512-point k-mesh for the density of states, spin-polarised): 52 s on 16 vCPUs (AMD EPYC).", "r²SCAN+SOC single point with density of states (40 atoms, 64 k-points, 512-point k-mesh for the density of states): 10 min on 16 vCPUs (Intel Xeon).", "Together these used 17 vCPU-hours."]}}